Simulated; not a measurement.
{"material": "amorphous Si₆₈Al₂₃Ca₉ oxide", "family": "silicate glasses and oxynitrides", "design": {"base": "Si", "second": "Al", "second_percent": 23, "third": "Ca", "third_percent": 9, "fourth": null, "fourth_percent": 0, "nitrogen": 0}, "nominal_atomic_percent": {"Al": 8.23, "Ca": 3.22, "O": 64.22, "Si": 24.33}, "method": "One cell of this glass, which learned potentials quenched from the melt and DFT then relaxed. One cell's values scatter about the glass's. Springs kept the hot anions from pairing. So fast a quench leaves more disorder than a real glass has, and the composition may really crystallise or unmix. VASP then calculated the cells in r²SCAN+rVV10 at one k-point, without spin. A cell counts as relaxed if no force is over 0.15 eV/Å. A learned potential proposes how the ions follow a strain or a field, and directions in which it slides are pinned. That can leave one cell's modulus a fifth too high. The moduli are Voigt's averages, an upper bound. Neighbours are counted within 1.32 times the cation's usual distance to its three nearest anions, and their means are over the cations. The mean bond length averages each kind of bond's median. The formation energy is from the elements' crystals and molecules, whose runs had their own cutoff and k-meshes, with no correction. The electrons' responses are plain r²SCAN's. The spectrum is of independent electrons on a finer mesh, with the empty bands raised by HSE06's shift. Tauc's line is fitted where α is 30,000 to 200,000 per cm, and no gap is given where it ends well below the cells' lowest transitions. The index is at 633 nm, from ε∞ in a finite field, with that spectrum's dispersion.", "check_against_measurements": {"summary": "Against measurements on dense films and bulk glasses of oxides and oxynitrides, this method's mean error, and its root-mean-square error in a change, were: density 1% low and 5% (45 cases); Young's modulus 18% low and 21% (29 cases); index 1% high and 3% (34 cases); dielectric constant κ 3% low and 37% (76 cases); Tauc gap 13% low and 23% (31 cases, and 1 with no value). Over amorphous materials of all sorts, they were 1% high and 2% for 50 bond lengths, and 1% high and 13% for 53 coordination numbers. No formation energy or thermal conductivity was compared.", "properties": {"density": {"bar": "met", "least_change_taken_as_resolved": "12%"}, "Young's modulus": {"bar": "missed, with an error in a change of 21% (23% among films), against a bar of 11% and 64% for predicting no change", "least_change_taken_as_resolved": "26%"}, "refractive index": {"bar": "missed, with an error in a change of 4.1% among films, against a bar of 3.5% and 19% for predicting no change", "least_change_taken_as_resolved": "7%"}, "dielectric constant κ": {"bar": "missed, with an error in a change of 37% (45% among films), against a bar of 15% and 90% for predicting no change", "least_change_taken_as_resolved": "45%"}, "Tauc gap": {"bar": "missed, with an error in a change of 23%, against a bar of 9% and 39% for predicting no change", "least_change_taken_as_resolved": "26%"}, "mean bond length": {"bar": "missed, with an error in a change of 2.7% among films, against a bar of 2% and 22% for predicting no change", "least_change_taken_as_resolved": "4%"}, "mean coordination number": {"bar": "missed, with an error in a change of 13% (15% among films), against a bar of 10% and 69% for predicting no change", "least_change_taken_as_resolved": "17%"}}}, "atoms_in_the_cell": {"Al": 8, "Ca": 3, "O": 63, "Si": 24}, "density_g_per_cm3": 2.679, "youngs_modulus_gpa": 92.352, "mean_coordination": 4.286, "mean_bond_length_angstrom": 1.767, "formation_energy_ev_per_atom": -3.059, "bulk_modulus_gpa": 64.378, "shear_modulus_gpa": 36.621, "failures": [], "structure_from_the_learned_potential": {"cubic_cell_side_angstrom": 10.775, "positions_angstrom": {"Al": [[6.85, 1.233, 3.895], [3.2, 4.842, 9.658], [0.9, 5.025, 3.895], [9.447, 7.765, 4.648], [6.123, 3.914, 10.418], [8.992, 2.901, 2.633], [3.228, 3.46, 4.617], [8.971, 5.108, 4.413]], "Ca": [[3.912, 6.025, 1.678], [4.023, 10.707, 8.71], [7.128, 0.115, 6.756]], "O": [[1.834, 10.456, 6.028], [1.316, 8.648, 4.056], [2.917, 8.145, 1.998], [2.3, 8.447, 8.985], [6.597, 6.714, 8.009], [0.206, 0.806, 4.339], [2.37, 4.818, 8.137], [6.168, 0.385, 8.642], [8.604, 1.207, 3.333], [5.873, 8.192, 3.656], [2.2, 4.94, 5.309], [8.214, 4.456, 5.79], [1.796, 7.898, 6.448], [0.289, 8.185, 1.721], [5.899, 6.41, 5.613], [9.328, 9.302, 3.815], [10.413, 6.23, 4.499], [0.162, 9.308, 7.929], [4.663, 3.901, 9.229], [4.764, 3.602, 3.811], [8.421, 9.539, 8.357], [2.071, 3.768, 3.066], [0.513, 1.834, 6.85], [7.688, 7.931, 10.211], [9.928, 9.412, 10.532], [3.729, 9.089, 4.885], [1.714, 6.203, 2.841], [2.742, 4.412, 0.523], [0.529, 6.653, 8.438], [6.379, 3.411, 7.491], [10.47, 4.228, 7.634], [7.0, 2.45, 10.196], [4.008, 10.464, 2.09], [5.417, 4.016, 1.264], [5.827, 5.753, 3.007], [0.962, 2.604, 0.835], [6.793, 5.484, 10.327], [4.782, 8.355, 8.333], [9.225, 10.606, 6.183], [3.384, 2.087, 1.646], [9.352, 7.974, 6.352], [5.073, 0.863, 0.07], [10.379, 2.221, 9.353], [2.446, 2.009, 5.062], [5.921, 1.562, 2.472], [10.398, 10.769, 1.987], [7.003, 2.079, 5.399], [7.489, 3.748, 3.117], [4.101, 3.973, 6.415], [9.249, 3.009, 0.951], [1.717, 10.048, 0.609], [8.892, 5.978, 8.864], [10.756, 4.66, 10.188], [8.054, 6.664, 4.047], [3.933, 6.529, 6.999], [6.031, 10.632, 4.581], [3.75, 6.465, 10.128], [8.695, 2.339, 7.33], [5.876, 8.777, 6.268], [7.616, 10.599, 10.707], [4.063, 9.04, 10.651], [4.062, 1.773, 7.708], [10.097, 3.973, 3.568]], "Si": [[1.478, 7.761, 2.712], [4.799, 3.143, 7.697], [1.222, 1.134, 5.568], [10.476, 3.124, 10.714], [3.158, 9.501, 1.137], [9.519, 9.381, 7.124], [7.59, 3.158, 6.446], [9.82, 0.026, 3.523], [5.448, 7.302, 7.029], [0.154, 9.644, 0.984], [7.468, 6.541, 9.352], [10.229, 2.62, 7.772], [6.563, 0.922, 10.078], [2.195, 9.04, 5.37], [3.047, 5.21, 6.728], [1.133, 8.04, 7.935], [5.339, 9.221, 4.791], [6.413, 6.744, 4.154], [10.363, 5.384, 8.768], [8.394, 9.372, 9.972], [2.269, 3.218, 1.528], [5.915, 4.087, 2.799], [4.653, 1.118, 1.618], [3.757, 7.926, 9.472]]}}, "structure_relaxed_by_dft": {"cubic_cell_side_angstrom": 10.775, "positions_angstrom": {"Al": [[6.851, 1.232, 3.9], [3.2, 4.842, 9.667], [0.898, 5.022, 3.903], [9.43, 7.754, 4.646], [6.121, 3.916, 10.413], [8.999, 2.893, 2.64], [3.233, 3.463, 4.619], [8.963, 5.101, 4.401]], "Ca": [[3.905, 6.021, 1.686], [4.021, 10.7, 8.705], [7.129, 0.121, 6.758]], "O": [[1.829, 10.46, 6.027], [1.312, 8.661, 4.047], [2.922, 8.141, 2.001], [2.311, 8.456, 8.981], [6.609, 6.706, 7.991], [0.208, 0.812, 4.331], [2.368, 4.807, 8.149], [6.157, 0.38, 8.64], [8.6, 1.206, 3.342], [5.878, 8.204, 3.649], [2.192, 4.935, 5.316], [8.212, 4.458, 5.788], [1.798, 7.902, 6.446], [0.291, 8.173, 1.708], [5.875, 6.421, 5.601], [9.319, 9.292, 3.816], [10.403, 6.229, 4.489], [0.16, 9.308, 7.924], [4.664, 3.904, 9.23], [4.772, 3.592, 3.817], [8.427, 9.563, 8.35], [2.079, 3.772, 3.074], [0.507, 1.845, 6.837], [7.679, 7.941, 10.196], [9.929, 9.414, 10.525], [3.725, 9.085, 4.878], [1.719, 6.201, 2.856], [2.75, 4.406, 0.53], [0.54, 6.659, 8.45], [6.375, 3.408, 7.49], [10.468, 4.235, 7.638], [7.001, 2.455, 10.18], [4.018, 10.462, 2.103], [5.428, 4.009, 1.262], [5.814, 5.747, 3.009], [0.968, 2.598, 0.834], [6.791, 5.483, 10.312], [4.797, 8.342, 8.34], [9.233, 10.613, 6.167], [3.388, 2.083, 1.65], [9.339, 7.977, 6.348], [5.08, 0.864, 0.076], [10.386, 2.217, 9.351], [2.454, 2.01, 5.059], [5.932, 1.569, 2.475], [10.388, 10.761, 1.991], [7.005, 2.08, 5.398], [7.504, 3.764, 3.119], [4.096, 3.966, 6.417], [9.249, 3.004, 0.955], [1.72, 10.047, 0.622], [8.902, 5.993, 8.871], [10.758, 4.658, 10.194], [8.044, 6.657, 4.048], [3.929, 6.524, 7.008], [6.023, 10.642, 4.587], [3.742, 6.464, 10.138], [8.694, 2.339, 7.332], [5.869, 8.783, 6.27], [7.619, 10.609, 10.704], [4.069, 9.046, 10.652], [4.044, 1.774, 7.722], [10.106, 3.959, 3.579]], "Si": [[1.477, 7.759, 2.711], [4.796, 3.141, 7.702], [1.224, 1.139, 5.562], [10.477, 3.118, 10.717], [3.164, 9.502, 1.144], [9.52, 9.387, 7.115], [7.589, 3.16, 6.447], [9.814, 0.021, 3.532], [5.447, 7.303, 7.03], [0.15, 9.64, 0.983], [7.469, 6.546, 9.343], [10.23, 2.624, 7.772], [6.563, 0.925, 10.073], [2.192, 9.045, 5.365], [3.041, 5.203, 6.736], [1.14, 8.046, 7.937], [5.335, 9.226, 4.791], [6.405, 6.748, 4.144], [10.369, 5.392, 8.775], [8.394, 9.379, 9.965], [2.27, 3.214, 1.537], [5.92, 4.081, 2.801], [4.659, 1.118, 1.625], [3.763, 7.925, 9.478]]}}, "run_times": ["melt and quench on the learned potential PET-MAD-S 1.6 (with VASP's single points, to correct its pressure), 6 runs (98 to 100 atoms): 5,400 to 10,472 s each on 4 vCPUs (AMD EPYC, Intel Xeon).", "r²SCAN+rVV10 relaxation in VASP, 6 runs (98 to 100 atoms): 265 to 1,261 s each on 16 vCPUs (AMD EPYC).", "r²SCAN response to a field in VASP, 4 runs (98 to 100 atoms): 723 to 1,769 s each on 16 vCPUs (AMD EPYC, Intel Xeon).", "r²SCAN+rVV10 force constants in VASP, 4 runs (98 to 100 atoms): 626 to 726 s each on 16 vCPUs (AMD EPYC, Intel Xeon).", "r²SCAN+rVV10 elastic constants in VASP, 6 runs (98 to 100 atoms): 734 to 1,956 s each on 16 vCPUs (AMD EPYC, Intel Xeon).", "HSE06 levels in VASP, 4 runs (98 to 100 atoms): 108 to 182 s each on 16 vCPUs (AMD EPYC, Intel Xeon).", "r²SCAN optical spectrum in VASP, 4 runs (98 to 100 atoms): 353 to 543 s each on 16 vCPUs (AMD EPYC, Intel Xeon).", "r²SCAN response to a field in VASP (again, by damped steps, as the Born charges had missed their sum rule), 2 runs (98 atoms): 1,464 to 1,921 s each on 16 vCPUs (Intel Xeon)."]}